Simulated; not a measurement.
{"formula": "Cs2Hg2SnI4", "space_group": "I4/mmm", "property": "plasma frequency and Fermi velocity", "method": {"name": "r²SCAN+rVV10", "program": "The DFT code and BoltzTraP2 26.3.1", "known_error": "In our tests on 28 metals, its plasma frequencies missed the measured ones by 13% in the median and were mostly too high, most of all in the magnets Fe and FeSn, at 1.7 and 2.6 times the measured."}, "caution": "Some of these results are doubtful; see the notes after them.", "structure": {"cell": {"a": 9.04, "c": 8.928}, "sites": [["Cs", "4d", 0, 0.5, 0.25], ["Hg", "4e", 0, 0, 0.332], ["Sn", "2a", 0, 0, 0], ["I", "8h", 0.2443, 0.2443, 0]], "relaxed_in": "r²SCAN+rVV10", "starting_structure": "a calculated one from the Alexandria database"}, "values": {"plasma_frequency_eV": null, "rms_fermi_velocity_1e5_m_per_s": null, "resistivity_times_mean_free_path_1e-16_ohm_m2": null}, "ground_state": {"method": "r²SCAN+rVV10", "program": "dft", "energy_above_hull_meV_per_atom": 31, "magnetic_order": "none"}, "notes_on_the_results": {"notes": ["BoltzTraP2 interpolated the bands from 150 irreducible k-points. The sums over the Fermi surface are at 300 K, without spin–orbit coupling. The plasma frequency is Drude's, unscreened. All electrons are taken to have one mean free path λ, which isn't calculated. Correlations that make electrons heavier are left out. The figures below failed a check, so they are only a guide, and aren't given as values.", "The plasma frequency is 0.19 eV in the ab plane and 0.34 along c, with a root mean square of 0.25. The root-mean-square velocity is 2.89 × 10⁵ m/s. On their own k-mesh, these sums have 0.012 states per eV and atom at the Fermi level.", "The resistivity times λ is 3300 × 10⁻¹⁶ Ω m² in the ab plane and 1700 along c, with a harmonic mean of 2600. A product of over 999 isn't given as a value, since it is only rough, and the k-mesh's noise can make it far too low.", "With under 0.02 states per eV and atom at the Fermi level the sums are unsure, since the k-meshes may miss or misjudge such small pockets of carriers. The valence and conduction bands overlap by next to nothing, if at all, so the number of carriers depends strongly on the temperature.", "A plasma frequency under 0.2 eV may be mostly the k-mesh's noise.", "The remaining notes are on the crystal's structure and ground state.", "The ground state's bands, in r²SCAN+rVV10, touch or overlap only slightly, and that functional can close a real gap."]}, "run_times": {"this_property": ["r²SCAN+rVV10 single point with band energies (9 atoms, 5×5×5 k-mesh, bands at 27 k-points): 23 s on 4 vCPUs (Intel Xeon).", "r²SCAN+rVV10 single point with band energies, 4 runs (9 atoms, 5×5×5 k-mesh): from 8 s (bands at 66 k-points) to 79 s (bands at 320 k-points) on 16 vCPUs, summing to 2.2 min.", "BoltzTraP2, band interpolation and Boltzmann transport, 3 runs (9 atoms, 2 bands): from 2 s (27 irreducible k-points) to 2 s (150 irreducible k-points) on 4 vCPUs (AMD EPYC), summing to 6 s.", "Together these used 38 vCPU-minutes."]}}